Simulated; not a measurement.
{"formula": "Rb2MoAs2O9", "space_group": "P-1", "property": "elastic stiffness", "method": {"name": "r²SCAN, from the stresses under strains of about 1% with the atoms relaxed, at 0 K", "program": "dft", "known_error": "In our tests of r²SCAN on semiconductors and insulators without moments, the bulk modulus was typically 6% from the measured one (167 crystals), and the shear modulus 4%, mostly too high (57)."}, "notes": ["The constants are the independent ones, in Voigt's notation, with x along a and y in the plane of a and b.", "The first three moduli are a polycrystal's, as Hill's means of Reuss's and Voigt's bounds, and they give the sound speeds and the Debye temperature. The hydrostatic bulk modulus is a single crystal's, in the limit of zero pressure. The minimum conductivity is Cahill's estimate of what vibrations alone would carry in the same solid fully disordered, at high temperature, and isn't the crystal's.", "An elastically stable crystal can still have unstable vibrations.", "The remaining notes are on the crystal's structure and ground state.", "In a wide-gap oxide of Ti, V, Nb, Ta, Mo or W, the gap in r²SCAN is typically 0 to 15% below the measured edge of absorption, by our tests."], "values": {"bulk_modulus_GPa": 27.8, "shear_modulus_GPa": 15.6, "young_modulus_GPa": 39.4, "poisson_ratio": 0.26, "elastically_stable": true, "elastic_constants_GPa": {"C11": 45.0, "C12": 13.3, "C13": 29.3, "C22": 44.5, "C23": 13.4, "C33": 73.6, "C44": 18.7, "C55": 17.5, "C66": 14.2, "C14": 5.3, "C15": 0.6, "C16": 4.9, "C24": -0.5, "C25": 4.8, "C26": 7.6, "C34": 1.9, "C35": 10.5, "C36": -1.5, "C45": 3.2, "C46": 2.7, "C56": 0.1}, "density_g_per_cm3": 3.9, "hydrostatic_bulk_modulus_GPa": 25.0, "bulk_modulus_bounds_GPa": [25.0, 30.6], "shear_modulus_bounds_GPa": [14.0, 17.2], "universal_anisotropy_index": 1.4, "bulk_over_shear_modulus": 1.78, "young_moduli_along_x_y_z_GPa": [28.3, 35.4, 46.3], "linear_compressibilities_along_x_y_z_per_TPa": [14.9, 20.1, 4.97], "longitudinal_sound_speed_km_per_s": 3.53, "transverse_sound_speed_km_per_s": 2.0, "mean_sound_speed_km_per_s": 2.22, "debye_temperature_K": 257, "minimum_lattice_thermal_conductivity_W_per_m_K": 0.63}, "structure": {"cell": {"a": 7.638, "b": 7.589, "c": 9.003, "alpha": 70.05, "beta": 76.91, "gamma": 88.49}, "sites": [["Rb", "2i", 0.0723, 0.2618, 0.1588], ["Rb", "2i", 0.1888, 0.3249, 0.6252], ["Mo", "2i", 0.4286, 0.7295, 0.7511], ["As", "2i", 0.314, 0.8506, 0.4028], ["As", "2i", 0.329, 0.6694, 0.1383], ["O", "2i", 0.1114, 0.7488, 0.4788], ["O", "2i", 0.1228, 0.7109, 0.1175], ["O", "2i", 0.2734, 0.5417, 0.8378], ["O", "2i", 0.2941, 0.9166, 0.7273], ["O", "2i", 0.3292, 0.0838, 0.3535], ["O", "2i", 0.3486, 0.4492, 0.2611], ["O", "2i", 0.419, 0.8185, 0.2182], ["O", "2i", 0.4578, 0.7379, 0.5219], ["O", "2i", 0.4862, 0.7215, 0.9582]], "relaxed_in": "r²SCAN", "starting_structure": "a calculated one from the Materials Project"}, "ground_state": {"method": "r²SCAN", "program": "dft", "energy_above_hull_meV_per_atom": 0, "magnetic_order": "none"}, "run_times": {"this_property": ["r²SCAN relaxation in a fixed cell for the elastic constants, 13 runs (28 atoms, 48 k-points): from 26 s (7 steps) to 57 s (8 steps) on 16 vCPUs (AMD EPYC), summing to 9.9 min."]}}